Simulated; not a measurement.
{"formula": "SrCu2O2", "space_group": "I4_1/amd", "property": "Raman spectrum", "method": {"name": "harmonic modes at Γ, from force constants, Born charges and Raman tensors by perturbation theory in r²SCAN, with Placzek's formula for a powder's areas at 532 nm and 300 K, off resonance", "program": "The DFT code, with our own scripts for the modes, their symmetries and their areas", "known_error": "In our tests on 40 insulators, half of 110 measured Raman lines were met within 1.4%, and nine in ten within 7%; the line of largest area was the one that is measured strongest in 8 of 10 crystals (whose spectra we took from memory), and no efficiency was set against a measured one."}, "notes": ["Strongest means of largest area. Widths aren't calculated, and a narrow line may stand taller.", "Only a few kinds of bond are examined in naming a mode's motion, so it may also stretch others.", "The remaining notes are on the crystal's structure and ground state.", "r²SCAN binds monovalent Cu in oxides too weakly against divalent Cu and the metal, by about 0.1 eV for each Cu atom in our test against measurement. So it makes Cu₂O unstable against CuO and Cu, though the real one is stable.", "r²SCAN puts Cu's and Ag's filled d levels too high, so such a compound's gap is typically 0.8 to 1.5 eV too narrow, and can close."], "caution": "Some of these results are doubtful; see the notes after them.", "values": {"lines_allowed_by_symmetry": 6, "strongest_line_cm-1": 534, "strongest_line_percent_of_area": 65, "strongest_line_efficiency_1e-9_per_cm_per_sr": 110, "total_efficiency_1e-9_per_cm_per_sr": 170, "lines": [{"frequency_cm-1": 122, "symmetry": "Eg", "area_percent_of_strongest": "<1", "kinetic_energy_and_motion": "Sr 98%"}, {"frequency_cm-1": 141, "symmetry": "Eg", "area_percent_of_strongest": 18, "kinetic_energy_and_motion": "O 98%"}, {"frequency_cm-1": 180, "symmetry": "B1g", "area_percent_of_strongest": 3, "kinetic_energy_and_motion": "Sr 100%"}, {"frequency_cm-1": 514, "symmetry": "Eg", "area_percent_of_strongest": 29, "kinetic_energy_and_motion": "O 100%; stretches Cu–O"}, {"frequency_cm-1": 534, "symmetry": "B1g", "area_percent_of_strongest": 3, "kinetic_energy_and_motion": "O 100%; stretches Cu–O"}, {"frequency_cm-1": 534, "symmetry": "A1g", "area_percent_of_strongest": 100, "kinetic_energy_and_motion": "O 100%; stretches Cu–O"}], "optical_modes_by_where_symmetry_allows_them": {"Raman": "A1g + 2B1g + 3Eg", "infrared": "3A2u + 5Eu", "neither Raman nor infrared": "A1u + B1u + 3B2u"}, "mean_electronic_permittivity": 5.56}, "structure": {"origin_choice": 2, "cell": {"a": 5.459, "c": 9.795}, "sites": [["Sr", "4a", 0, 0.75, 0.125], ["Cu", "8d", 0, 0, 0.5], ["O", "8e", 0, 0.25, 0.1251]], "relaxed_in": "r²SCAN", "starting_structure": "a calculated one from the Materials Project"}, "ground_state": {"method": "r²SCAN", "program": "dft", "energy_above_hull_meV_per_atom": 29, "magnetic_order": "none"}, "notes_on_the_results": {"notes": ["In the vibration at 534 cm⁻¹, with the largest move of an atom taken as 0.1 Å, the first-order changes of length include +0.07 Å for Cu–O (1.83 Å long) and −0.10 to 0.00 Å for Sr–O (2.45 to 2.73 Å long, and changing most at 2.45).", "With a least direct gap of only 2.12 eV in r²SCAN, the Raman strengths are rough, and in our test a gap of 1.2 eV gave ZnO the wrong strongest line. They grow fast as a gap narrows, so any error in the gap shows in them, and a laser of 2.33 eV that is near the real gap, or above it, gives other strengths, by resonance.", "A separate calculation of its harmonic spectrum, by frozen waves, found no imaginary mode at its own wavevectors."]}, "run_times": {"this_property": ["r²SCAN DFPT Γ-point phonons, permittivity and Born charges with their ground state (10 atoms, 5×5×5 k-mesh, further k-points of its own for the field's response): 24 s on 16 vCPUs (AMD EPYC).", "r²SCAN DFPT Raman tensors and χ⁽²⁾ with their ground state (10 atoms, 5×5×5 k-mesh, further k-points of its own for the field's response): 52 s on 16 vCPUs (AMD EPYC).", "Together these used 20 vCPU-minutes."]}}